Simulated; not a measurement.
{"material": "amorphous SiO₂/largely crystalline HfO₂ with an oxide layer of Sr", "family": "dipole layers between amorphous silica and largely crystalline hafnia", "design": {"dopant": "Sr", "codopant": null, "share": 50}, "added_cations_1e14_per_cm2": {"Sr": 7.26}, "method": "Learned potentials made this structure. NEP89 quenched the two films, and PET-MAD relaxed them, and then, with every mass set to 25 u, melted the middle of the stack at 5000 K, held it at 3200 K for 4.5 ps, cooled it to 1400 K in 9 ps and then to 100 K, and relaxed it. r²SCAN at 500 eV (PAW, Γ point, dipole correction) then relaxed it for up to 12 steps, towards 0.12 eV/Å. Atoms tagged 0 stayed where the potentials put them, and those tagged 2 moved as one body. The undoped stacks' and crystalline oxides' values were calculated beforehand in the DFT code, with the same PAW files. A threshold shift is the vacuum step of a blank, which is the same stack with a layer of HfO₂, less this stack's.", "check_against_measurements": "This method missed its check: for six elements, differences between mean shifts were 0.32 V off, where 0.25 was allowed and predicting no change gives 0.44. That supports a large change's direction, and not its size. The other quantities are unchecked. Measured with Sr alone, in other stacks: the most negative of five caps of unknown dose (Kirsch et al., Applied Physics Letters, 2008), whose shifts were 0.25 to 0.6 V in size (Sivasubramani et al., VLSI Symposium 2007).", "limits": "There is no silicon channel, gate metal or fixed charge, and the layer was put at the interface by hand. The potentials have no explicit long-range electrostatics. PET-MAD's energies favour large dipoles more than r²SCAN's do, so it probably exaggerates differences between layers. The slab's free faces can set its gap. The melt's height is fixed by an assumed volume for each oxide, which the added thickness mostly repeats.", "note": "This is one small glass. Its step scatters from glass to glass by 0.6 to 1.2 V, depending on the layer, so only the mean of many is a prediction. A state's shares are as the DFT code divides it among the atoms, and another division would give other shares.", "zero_of_the_shifts": "The blank only adds HfO₂ to HfO₂, which should shift nothing, yet its vacuum step lies 0.26 ± 0.05 V from that of the stack with no layer, for an unknown cause. So the zero of these shifts is unsure by about that much, and those from the blank were mostly more negative than the measured ones.", "threshold_shift_of_all_cells_V": {"mean": -1.185, "standard_error": 0.085, "cells": 127, "mean_from_the_stack_with_no_layer": -0.909}, "r2SCAN": {"vacuum_step_hafnia_less_silica_eV": -0.034, "slab_gap_eV": 3.588, "highest_filled_state_shares": {"Si": 0.0, "O": 0.96, "Hf": 0.04, "Sr": 0.0}, "lowest_empty_state_shares": {"Si": 0.22, "O": 0.62, "Hf": 0.0, "Sr": 0.16}, "threshold_shift_V": -1.593, "largest_force_left_eV_per_angstrom": 0.084, "dopants": {"Sr": {"effective_coordination_number": 4.68, "oxygen_bond_angstrom": 2.517, "share_of_its_oxygens_on_Si": 0.79, "share_of_its_oxygens_on_Hf": 0.36}}, "Si_O_Si_bridges": 40, "oxygens_on_one_Si": 17, "O_O_bonds": 0}, "structure_from_the_learned_potentials": {"cell_angstrom": [10.5, 10.5, 29.0], "elements": "Si Si O O Si O O Si O Si Si Si O O O O Si Si O O O O Si O O O O O Si O Si O O O O O Si O Si O Si O O O O O O O O O Si O Si Si Si Si O Si O O O O O Si Si O O O O O O Si O O O O O O Hf O O O O O Hf O O Hf O Hf O O Hf O O O Hf Hf O Hf Hf O O Hf O O O O Hf Hf O Hf Hf Hf O O O O Hf O O O O O O O Hf O Hf Hf O O Hf O O O O Hf Hf Hf O Hf O O Sr Sr Sr Sr O O Sr O Sr O O O O Sr Sr O", "tags": "1001111011100101110100101010010110101001110001111110100011100001001110101122122121122222211111211212222112122221212111122211111121222121212111221111111111111111", "positions_angstrom": [[0.027, 6.488, 15.527], [10.06, 7.42, 6.25], [2.42, 7.739, 7.388], [3.736, 8.049, 9.797], [0.739, 10.083, 11.379], [0.555, 3.473, 9.316], [7.14, 5.885, 10.06], [6.4, 3.985, 6.796], [6.495, 0.461, 10.792], [1.574, 2.556, 15.223], [6.148, 0.955, 12.311], [7.18, 6.887, 5.944], [9.618, 8.591, 7.302], [2.642, 2.559, 18.157], [2.889, 2.609, 8.313], [8.789, 1.341, 9.518], [10.246, 4.082, 13.526], [6.557, 4.521, 9.584], [6.654, 5.325, 5.854], [9.79, 5.084, 14.695], [2.307, 5.9, 5.593], [6.117, 7.909, 5.213], [7.386, 3.5, 12.299], [0.992, 3.598, 6.787], [4.745, 4.195, 9.735], [8.722, 7.001, 5.384], [2.417, 6.833, 11.857], [6.251, 1.048, 8.36], [8.091, 9.01, 7.667], [7.339, 1.936, 12.846], [3.432, 8.661, 8.239], [10.329, 9.754, 10.04], [1.408, 1.19, 16.119], [0.709, 1.144, 8.234], [7.104, 3.376, 10.656], [4.889, 4.062, 7.366], [1.013, 6.389, 12.635], [2.571, 5.163, 8.067], [4.986, 8.916, 5.838], [4.219, 8.609, 12.488], [10.361, 0.864, 9.583], [4.768, 9.289, 15.067], [0.806, 8.001, 5.346], [0.138, 6.085, 7.011], [6.625, 2.439, 6.215], [0.173, 9.714, 12.79], [4.713, 1.621, 12.199], [1.039, 4.709, 12.69], [0.64, 8.016, 16.308], [10.214, 6.829, 11.835], [3.183, 8.179, 11.318], [2.778, 10.134, 8.231], [5.408, 8.786, 13.602], [1.266, 2.675, 8.121], [3.678, 4.028, 8.433], [6.469, 0.862, 6.736], [6.309, 4.353, 13.088], [5.866, 9.664, 16.31], [0.182, 5.761, 17.008], [7.447, 4.266, 7.996], [7.717, 10.283, 6.68], [4.834, 8.659, 7.444], [3.55, 8.438, 5.152], [7.379, 0.528, 9.471], [1.484, 5.181, 6.841], [7.299, 7.582, 7.43], [8.994, 3.904, 12.47], [7.76, 9.485, 9.157], [0.164, 2.683, 14.266], [5.354, 0.035, 5.811], [6.335, 10.08, 13.161], [2.321, 7.546, 5.774], [2.511, 9.57, 18.138], [5.32, 2.413, 18.319], [3.613, 4.344, 23.797], [6.058, 7.838, 23.845], [7.785, 0.815, 20.221], [6.378, 6.086, 22.033], [7.495, 0.839, 22.313], [9.107, 7.318, 15.252], [3.657, 6.083, 21.837], [7.866, 2.494, 18.193], [10.168, 7.639, 19.314], [8.912, 9.586, 21.836], [7.496, 4.338, 22.319], [8.866, 7.839, 23.794], [3.612, 0.839, 23.788], [2.247, 7.836, 22.315], [6.053, 0.834, 23.838], [1.274, 4.32, 18.083], [5.036, 0.647, 20.007], [8.007, 9.902, 18.125], [9.151, 9.609, 19.743], [7.689, 5.851, 18.03], [8.86, 0.841, 23.789], [6.351, 7.532, 13.596], [1.327, 7.878, 18.253], [10.16, 6.086, 23.422], [2.378, 7.89, 20.173], [2.247, 4.338, 22.319], [4.912, 9.584, 23.416], [6.377, 2.589, 22.031], [1.132, 9.587, 22.035], [6.577, 4.171, 18.291], [1.738, 3.88, 16.115], [6.057, 4.334, 23.848], [10.318, 0.892, 19.916], [8.906, 2.592, 21.837], [4.909, 6.085, 23.424], [2.243, 0.838, 22.317], [3.656, 2.594, 21.838], [8.78, 6.139, 19.668], [7.498, 7.836, 22.318], [3.85, 2.573, 19.74], [1.128, 6.086, 22.028], [10.488, 9.736, 18.033], [4.976, 4.582, 19.468], [7.868, 7.908, 20.251], [9.256, 2.686, 19.688], [8.864, 4.344, 23.794], [3.66, 9.584, 21.832], [1.126, 2.587, 22.027], [2.494, 0.89, 20.116], [4.889, 7.723, 19.592], [2.477, 4.27, 20.134], [9.375, 10.203, 15.267], [1.269, 0.893, 18.399], [0.04, 2.554, 18.017], [10.159, 9.586, 23.424], [3.749, 6.141, 19.771], [0.808, 7.834, 23.844], [0.803, 0.838, 23.846], [4.909, 2.587, 23.423], [7.016, 8.552, 16.151], [0.807, 4.334, 23.845], [7.753, 4.275, 20.192], [3.616, 7.837, 23.787], [3.932, 9.456, 19.635], [10.158, 2.587, 23.421], [9.064, 8.92, 16.579], [5.175, 9.787, 17.798], [6.506, 0.786, 18.609], [6.383, 9.585, 22.025], [8.906, 6.089, 21.836], [3.724, 0.846, 9.927], [9.575, 5.286, 9.927], [1.517, 9.678, 14.79], [4.505, 2.399, 16.093], [10.22, 4.572, 19.49], [1.105, 6.845, 14.208], [8.759, 1.883, 15.929], [2.485, 6.142, 18.172], [8.622, 8.457, 13.027], [6.091, 4.15, 16.394], [0.816, 1.198, 10.931], [2.854, 2.457, 14.253], [6.42, 0.72, 16.241], [7.051, 6.017, 15.311], [3.91, 3.84, 12.587], [2.269, 9.53, 11.257]]}, "structure_after_r2SCAN": {"cell_angstrom": [10.5, 10.5, 29.0], "elements": "Si Si O O Si O O Si O Si Si Si O O O O Si Si O O O O Si O O O O O Si O Si O O O O O Si O Si O Si O O O O O O O O O Si O Si Si Si Si O Si O O O O O Si Si O O O O O O Si O O O O O O Hf O O O O O Hf O O Hf O Hf O O Hf O O O Hf Hf O Hf Hf O O Hf O O O O Hf Hf O Hf Hf Hf O O O O Hf O O O O O O O Hf O Hf Hf O O Hf O O O O Hf Hf Hf O Hf O O Sr Sr Sr Sr O O Sr O Sr O O O O Sr Sr O", "tags": "1001111011100101110100101010010110101001110001111110100011100001001110101122122121122222211111211212222112122221212111122211111121222121212111221111111111111111", "positions_angstrom": [[-0.192, 6.442, 15.289], [10.06, 7.42, 6.25], [2.42, 7.739, 7.388], [3.734, 7.982, 9.734], [0.703, 10.086, 11.354], [0.54, 3.445, 9.318], [7.106, 5.845, 10.064], [6.4, 3.985, 6.796], [6.567, 0.438, 10.819], [1.39, 2.498, 14.931], [6.122, 0.983, 12.294], [7.18, 6.887, 5.944], [9.618, 8.591, 7.302], [2.408, 2.516, 17.884], [2.889, 2.609, 8.313], [8.772, 1.401, 9.466], [10.138, 4.06, 13.272], [6.508, 4.503, 9.563], [6.654, 5.325, 5.854], [9.616, 5.068, 14.393], [2.307, 5.9, 5.593], [6.117, 7.909, 5.213], [7.326, 3.498, 12.17], [0.992, 3.598, 6.787], [4.711, 4.234, 9.728], [8.722, 7.001, 5.384], [2.368, 6.818, 11.773], [6.251, 1.048, 8.36], [8.091, 9.01, 7.667], [7.309, 1.972, 12.841], [3.432, 8.661, 8.239], [10.218, 9.826, 10.058], [1.247, 1.136, 15.832], [0.709, 1.144, 8.234], [6.98, 3.28, 10.558], [4.889, 4.062, 7.366], [0.917, 6.384, 12.47], [2.571, 5.163, 8.067], [4.986, 8.916, 5.838], [4.12, 8.701, 12.343], [10.342, 0.929, 9.589], [4.543, 9.202, 14.896], [0.806, 8.001, 5.346], [0.138, 6.085, 7.011], [6.625, 2.439, 6.215], [0.231, 9.67, 12.78], [4.714, 1.683, 12.107], [0.938, 4.707, 12.47], [0.39, 7.935, 16.098], [10.162, 6.876, 11.635], [3.113, 8.158, 11.214], [2.778, 10.134, 8.231], [5.3, 8.786, 13.464], [1.266, 2.675, 8.121], [3.678, 4.028, 8.433], [6.469, 0.862, 6.736], [6.29, 4.4, 12.946], [5.654, 9.611, 16.118], [-0.107, 5.638, 16.72], [7.447, 4.266, 7.996], [7.717, 10.283, 6.68], [4.834, 8.659, 7.444], [3.55, 8.438, 5.152], [7.384, 0.549, 9.465], [1.484, 5.181, 6.841], [7.299, 7.582, 7.43], [8.93, 3.893, 12.169], [7.752, 9.498, 9.146], [-0.011, 2.641, 13.988], [5.354, 0.035, 5.811], [6.221, 10.121, 13.162], [2.321, 7.546, 5.774], [2.288, 9.55, 17.81], [5.089, 2.403, 18.084], [3.334, 4.326, 23.511], [5.779, 7.821, 23.559], [7.528, 0.806, 19.94], [6.099, 6.069, 21.747], [7.216, 0.821, 22.027], [8.906, 7.286, 14.968], [3.378, 6.066, 21.551], [7.616, 2.48, 17.88], [9.882, 7.612, 19.023], [8.632, 9.568, 21.55], [7.216, 4.32, 22.033], [8.586, 7.821, 23.508], [3.332, 0.822, 23.502], [1.967, 7.818, 22.028], [5.774, 0.816, 23.552], [1.012, 4.287, 17.805], [4.778, 0.637, 19.742], [7.782, 9.908, 17.836], [8.888, 9.576, 19.469], [7.444, 5.816, 17.718], [8.58, 0.823, 23.503], [6.233, 7.535, 13.352], [1.089, 7.883, 18.047], [9.88, 6.068, 23.136], [2.097, 7.893, 19.894], [1.967, 4.32, 22.033], [4.632, 9.567, 23.13], [6.098, 2.571, 21.744], [0.852, 9.569, 21.749], [6.313, 4.152, 18.0], [1.56, 3.816, 15.835], [5.778, 4.316, 23.562], [10.052, 0.879, 19.626], [8.626, 2.574, 21.55], [4.629, 6.067, 23.138], [1.964, 0.821, 22.031], [3.377, 2.577, 21.552], [8.503, 6.114, 19.383], [7.219, 7.818, 22.032], [3.593, 2.557, 19.471], [0.848, 6.068, 21.742], [10.269, 9.7, 17.774], [4.706, 4.58, 19.163], [7.596, 7.889, 19.952], [8.99, 2.666, 19.4], [8.584, 4.326, 23.508], [3.38, 9.566, 21.546], [0.847, 2.569, 21.741], [2.232, 0.85, 19.832], [4.601, 7.699, 19.336], [2.207, 4.248, 19.839], [9.09, 10.152, 14.991], [1.015, 0.877, 18.134], [-0.205, 2.527, 17.721], [9.879, 9.568, 23.138], [3.475, 6.112, 19.492], [0.529, 7.817, 23.558], [0.523, 0.821, 23.56], [4.629, 2.569, 23.137], [6.798, 8.503, 15.924], [0.527, 4.317, 23.559], [7.468, 4.254, 19.892], [3.336, 7.82, 23.501], [3.681, 9.45, 19.372], [9.878, 2.57, 23.135], [8.853, 8.887, 16.324], [4.959, 9.729, 17.588], [6.265, 0.776, 18.357], [6.103, 9.568, 21.739], [8.626, 6.071, 21.55], [3.626, 0.852, 9.986], [9.53, 5.272, 9.841], [1.615, 9.516, 14.767], [4.215, 2.353, 15.901], [9.947, 4.536, 19.215], [0.972, 6.795, 14.046], [8.467, 1.841, 15.605], [2.201, 6.134, 17.893], [8.542, 8.516, 12.853], [5.76, 4.141, 16.112], [0.824, 1.208, 10.926], [2.675, 2.423, 13.96], [6.148, 0.68, 16.008], [6.864, 5.98, 15.079], [3.872, 3.915, 12.502], [2.18, 9.477, 11.063]]}, "run_times": ["melt and quench of 2 cells with the learned potential PET-MAD, 64 runs (160 atoms): 2,060 to 5,392 s each on 4 vCPUs (AMD EPYC, Intel Xeon).", "r²SCAN relaxation, 127 runs (160 atoms): 83 to 706 s each on 16 vCPUs (AMD EPYC, Intel Xeon).", "HSE06 single point, 4 runs (160 atoms): 406 to 810 s each on 16 vCPUs (AMD EPYC, Intel Xeon)."]}